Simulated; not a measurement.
{"formula": "Zr5Pb3Si", "space_group": "P6_3/mcm", "property": "optical response and colour of a metal", "method": {"name": "r²SCAN", "program": "dft", "known_error": "In our tests on 21 metals, its reflectance near 633 nm missed the measured one by 4 percentage points in the median, but by 19 to 28 in copper, TiN and AuAl₂, and in an earlier test by 38 in VN."}, "notes": ["The spectrum is that of independent particles, without local fields or spin–orbit coupling. The free electrons' damping isn't calculated, but taken as 0.1 eV. The transitions between bands are smeared by 0.1 eV, and their lifetimes, which would smooth peaks and dips, are left out.", "A reflectance is a flat surface's at normal incidence, and the colour is that of its mirror reflection in daylight. They and ε are means over polarisations. The film is free-standing and has that mean ε, and the sunlight is AM1.5G. The sphere is far smaller than the wavelength, and a value for a range is a mean over photon energy. The dip is the lowest clear local minimum from 390 to 750 nm, and its place is only rough.", "The lowest plasmon is taken as the first energy at which ε₁ rises through zero with an ε₂ under 2, or under 5 if that zero is sharp. The strongest peak of energy loss can lie far higher. Over 8 eV ε₁ often grazes zero, so the plasmon can be many eV wide, and another zero could have counted. Its energy hasn't been tested against measurement."], "values": {"unscreened_plasma_energy_of_free_electrons_eV": 2.68, "least_unscreened_plasma_energy_over_polarisations_eV": 2.14, "polarisation_of_plasmon_and_onset": "along c", "lowest_plasmon_eV": 16.43, "interband_onset_eV": null, "reflectance_percent": {"450 nm": 45, "550 nm": 50, "633 nm": 53, "650 nm": 54}, "permittivity_at_633_nm": {"ε1": 4.7, "ε2": 22}, "dip_in_reflectance": {"wavelength_nm": 430, "reflectance_percent": 44}, "interband_ε2": {"0.5 eV": 41, "0.75 eV": 26, "1 eV": 22, "1.25 eV": 18, "1.5 eV": 23, "2 eV": 22, "3 eV": 16, "5 eV": 13}, "colour_CIELAB": {"L*": 76, "a*": 0, "b*": 5, "C*": 5}, "sunlight_absorbed_by_an_opaque_piece_percent": 48, "daylight_through_a_10_nm_film_percent": 23, "width_of_hyperbolic_range_eV": 0.0, "absorption_of_a_small_sphere_in_water_um2_per_um3": {"400 to 700 nm": 13, "700 to 1350 nm": 4.6}, "mean_interband_ε2_from_800_to_2500_nm": 24}, "structure": {"cell": {"a": 8.78, "c": 5.939}, "sites": [["Zr", "4d", "1/3", "2/3", 0], ["Zr", "6g", 0.2543, 0, 0.25], ["Pb", "6g", 0.6054, 0, 0.25], ["Si", "2b", 0, 0, 0]], "relaxed_in": "r²SCAN", "starting_structure": "a calculated one from the Materials Project"}, "ground_state": {"method": "r²SCAN", "program": "dft", "energy_above_hull_meV_per_atom": 0, "magnetic_order": "none"}, "notes_on_the_results": {"notes": ["The free electrons' plasma energy is 2.68 eV (2.1 across c and 3.5 along c). The plasmon is given for light polarised along c, where the crystal conducts best. That polarisation's ε₁ first rises through zero at 1.04 eV, but with an ε₂ of 24 that is too damped to count as a plasmon. The lowest zero that is sharp, or has little loss, is the plasmon at 16.43 eV.", "Up to 8 eV, the mean ε₂ of the transitions between bands has a local peak of 25 at 1.8 eV. For light polarised along c, the ε₂ of the transitions between bands is already over 1 at 0.3 eV, the lowest energy that is looked at, so no onset is given. A clear window, in which it stays under 1 just above the plasmon, is looked for only where the plasmon lies under 5 eV.", "At 633 nm, by axis, ε is 7.8 + 23i across c and −1.5 + 22i along c. Depending on the polarisation, it reflects 52% across c and 56% along c, a contrast of 5 points by the unrounded values.", "The absorption of a small sphere of it in water has no strong, clear peak between 0.5 and 5 eV, but rises to 40 μm² per μm³ by 5 eV. The sphere's plasmon needs ε₁ near −3.5 and a small ε₂.", "From 0.49 eV to 1.04 eV, ε₁ is negative for one polarisation and positive for another, and that is the widest of several such stretches. But to count as hyperbolic it has to be larger in size than ε₂ in both, and no such range is 0.05 eV wide. Within that stretch it comes nearest at 0.86 eV, where ε is 7.1 + 25i across c and −7.1 + 25i along c."]}, "run_times": {"this_property": ["r²SCAN single point with independent-particle optics (18 atoms, 200 k-points, 162 empty bands): 95 min on 4 vCPUs (AMD EPYC)."]}}